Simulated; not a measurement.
{"formula": "Ba6Bi3O2", "space_group": "I4/mmm", "property": "magnetic ground state among collinear orders", "method": {"name": "r²SCAN+rVV10", "program": "dft", "known_error": "On metals with no moment on V to Ni or in an f shell in our tests, it told rightly whether a magnet has a net moment or is an antiferromagnet in 4 of 7, gave moments to 7 of 18 that have no magnetic order, and made weak magnets' moments several times too large. Its competing phases and elements may have used one too. Put on one zero, their energies agreed within 0.13 meV per atom in nine of ten, but about one magnetic run in fifty ended in another state."}, "notes": ["The values leave out spin–orbit coupling."], "caution": "Some of these results are doubtful; see the notes after them.", "values": {"magnetic_order": "none", "kind_of_order_is_decided_in_this_method": true, "net_moment_μB_per_formula_unit": 0.0}, "structure": {"cell": {"a": 5.301, "c": 28.404}, "sites": [["Ba", "4e", 0, 0, 0.3052], ["Ba", "8g", 0, 0.5, 0.0857], ["Bi", "2a", 0, 0, 0], ["Bi", "4e", 0, 0, 0.1753], ["O", "4e", 0, 0, 0.3944]], "relaxed_in": "r²SCAN+rVV10", "starting_structure": "a calculated one from the Alexandria database"}, "ground_state": {"method": "r²SCAN+rVV10", "program": "dft", "energy_above_hull_meV_per_atom": 64}, "notes_on_the_results": {"notes": ["No lower state came from starting with parallel or opposed spins.", "Spin–orbit coupling takes the ground state's density of states at the Fermi level from 0.54 to 0.36 per eV per atom. So large a change may come from a sharp peak, and is then unreliable."]}}